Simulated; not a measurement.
{"formula": "CeCo2Ge2", "space_group": "I4/mmm", "property": "surface energy and work function", "of": {"face": "(1 0 3)", "termination": "Co, with Ge at 0.40 Å beneath it as cut"}, "method": {"name": "r²SCAN on a slab", "program": "dft", "known_error": "In our r²SCAN tests on four faces of Fe and Ni, work functions were 0.25 to 1.0 eV too low, and Fe's mean surface energy matched measurement; other magnets' are untested."}, "notes": ["The slab was started in the crystal's magnetic order, and no other was tried at the face.", "Its f electrons can settle in other orbitals than the crystal's, which isn't checked directly. In our tests that moved a metal's surface energy by about 0.1 J/m², and made an oxide's far too high.", "The surface stress is rough: in our test on one face of a metal, it went from 0.8 to 1.9 N/m with the mesh and the thickness.", "The moments are sizes, for each element's outermost atoms, however deep those lie. Each is within a sphere whose radius is about 0.4 of its atom's shortest bond, so a change in that bond at the face changes the value by that alone.", "The cut breaks 18.4 Ce–Co (3.18 Å), 12.3 Ce–Ge (3.21 Å), 6.1 Co–Ge (2.34 Å) and 3.1 Ge–Ge (2.62 Å) bonds per nm², for the two new faces together.", "The slab is bare and stoichiometric. A learned potential (PET-OMat) chose its cut and starting positions, from which r²SCAN relaxed it. A reconstruction may have been missed, and no other thickness was tried.", "The remaining notes are on the crystal's structure and ground state.", "r²SCAN leaves the 4f electron of trivalent Ce at the Fermi level, which can make an insulator a metal. A partly filled 4f shell has several states in r²SCAN, and a calculation can end in one that is up to 0.1 eV per atom above the lowest.", "r²SCAN can give a metal moments that are too large, or that the real one lacks, and can choose the wrong order."], "caution": "Some of these results are doubtful; see the notes after them.", "values": {"surface_energy_J_per_m2": 1.31, "work_function_eV": 4.11, "tensile_surface_stress_averaged_over_directions_N_per_m": 0.8, "outer_atoms_move_out_from_slab_middle_A": {"Co": -1.03}, "moment_within_spheres_of_topmost_atoms_μB": {"Co": 0.54, "Ce": 0.92}, "their_moment_within_spheres_in_the_crystal_μB": {"Co": 1.05, "Ce": 0.83}}, "structure": {"cell": {"a": 4.144, "c": 9.631}, "sites": [["Ce", "2a", 0, 0, 0], ["Co", "4d", 0, 0.5, 0.25], ["Ge", "4e", 0, 0, 0.364]], "relaxed_in": "r²SCAN", "starting_structure": "a calculated one from the Materials Project", "slab": {"atoms": 25, "thickness_A": 12.7, "surface_cell": {"a": 4.14, "b": 8.13, "gamma": 104.8}}}, "ground_state": {"method": "r²SCAN", "program": "dft", "energy_above_hull_meV_per_atom": 0, "magnetic_order": "ferrimagnetic"}, "notes_on_the_results": {"notes": ["Those differ slightly, which adds to the error of any difference between the runs, and can by itself fail a check.", "Relaxing forms new Ce–Co bonds of 2.23 Å in place of severed ones.", "It moves Co atoms by up to 1.1 Å, so the values are of a face that has rearranged, and may no longer end as it was cut.", "The remaining notes are on the crystal's structure and ground state.", "Learned potentials relaxed some other structures of this formula and put them higher, and DFT didn't calculate them, so one may still be lower."]}, "run_times": {"this_property": ["The learned potential PET-OMat, first guess at the structure, which DFT may not use (5 atoms): 8 s on 4 vCPUs (AMD EPYC).", "The learned potential PET-OMat, screening and relaxations of candidate slabs, 3 runs (at most 96 atoms): from 30 s (1 face) to 4.2 min (12 faces) on 16 vCPUs (AMD EPYC), summing to 5.3 min.", "r²SCAN relaxation in a fixed cell, 4 runs (spin-polarised, cell with vacuum): from 35 s (15 atoms, 81 k-points, 4 steps) to 4.1 min (25 atoms, 45 k-points, 13 steps) on 16 vCPUs (AMD EPYC), summing to 9.5 min.", "r²SCAN single point, 3 runs (spin-polarised): from 37 s (5 atoms, 3,528 k-points) to 3.0 min (30 atoms, 84 k-points, cell with vacuum) on 16 vCPUs (AMD EPYC), summing to 6.0 min.", "r²SCAN single point, 3 runs (spin-polarised): from 26 s (5 atoms, 14×14×14 k-mesh) to 2.6 min (10 atoms, 1,512 k-points) on 4 vCPUs, summing to 5.3 min.", "r²SCAN single point (10 atoms, 1,372 k-points, spin-polarised): 6 s on one H100 GPU.", "r²SCAN single point, 2 runs (15 atoms, 196 k-points, spin-polarised, cell with vacuum): 4.7 to 12 min each on 16 vCPUs (AMD EPYC).", "r²SCAN single point (30 atoms, 98 k-points, spin-polarised, cell with vacuum): 20 min on 32 vCPUs (AMD EPYC).", "r²SCAN relaxation in a fixed cell, with its SCF unconverged (30 atoms, 45 k-points, spin-polarised, cell with vacuum): 12 min on 16 vCPUs (AMD EPYC).", "r²SCAN relaxation in a fixed cell (30 atoms, 45 k-points, spin-polarised, cell with vacuum, 4 steps): 48 min on 32 vCPUs (AMD EPYC).", "Together these used 50 vCPU-hours and 6 s of an H100.", "These runs were for 5 cuts of its faces together."]}}